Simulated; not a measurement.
{"formula": "Fe5GaP", "space_group": "P4/mmm", "property": "relaxed structure and formation energy", "method": {"name": "r²SCAN", "program": "dft", "known_error": "On magnetic metals in our tests, it missed measured formation enthalpies by 0.08 eV per atom and volumes by 2% on average. Its competing phases and elements may have used any of our builds. Put on one zero, their energies agreed within 0.13 meV per atom in nine of ten, but about one magnetic run in fifty ended in another state."}, "notes": ["A learned potential took the relaxation's first steps, and DFT finished it. No distortion of lower symmetry was looked for, except any that an order of spins or orbitals brings, so the crystal may be unstable against one.", "The hull is built from a list of measured and predicted phases of these elements, in the same method. Most of those were relaxed by a learned potential and then loosely by DFT, which in a few left the potential's cell as it was.", "In our tests the cohesive energies of 22 transition metals missed by 0.4 eV per atom on average, and a compound carries its elements' errors in proportion.", "The states at the Fermi level are averaged over about 0.1 eV.", "A label such as Fe1 counts that element's sites, in the structure's order.", "Our list of phases has no other structure of this formula, so none was compared.", "r²SCAN puts the magnetic metals Cr, Fe and Co too low in energy beside many of their compounds, so one that has been made can seem unstable, most of all where that element is among its competing phases. In our tests, the formation energies of CoSb, Co₂P, Zr₂Co, HfCo₂, FeGe, FeSi and Cr₃Si lay about 0.1 to 0.2 eV per atom above measured ones, but those of Pt's alloys with Cr or Fe (CrPt₃, FePt, FePt₃ and Fe₃Pt) lay about as far below.", "r²SCAN can give a metal moments that are too large, or that the real one lacks, and can choose the wrong order."], "structure": {"cell": {"a": 3.64, "c": 6.548}, "sites": [["Fe", "1a", 0, 0, 0], ["Fe", "4i", 0, 0.5, 0.2817], ["Ga", "1c", 0.5, 0.5, 0], ["P", "1b", 0, 0, 0.5]], "relaxed_in": "r²SCAN", "before_relaxation": {"source": "a calculated one from the Open Quantum Materials Database", "space_group": "P4/mmm", "cell": {"a": 3.662, "c": 6.305}, "sites": [["Fe", "1a", 0, 0, 0], ["Fe", "4i", 0, 0.5, 0.2846], ["Ga", "1c", 0.5, 0.5, 0], ["P", "1b", 0, 0, 0.5]]}}, "values": {"formation_energy_eV_per_atom": -0.132, "energy_above_hull_meV_per_atom": 79, "cohesive_energy_eV_per_atom": 4.35, "band_gap_eV": 0.0, "states_at_fermi_level_per_eV_per_atom": 0.52, "unenhanced_sommerfeld_coefficient_mJ_per_K2_per_mol_of_atoms": 1.22, "density_g_per_cm3": 7.27, "volume_Å3_per_atom": 12.39, "magnetic_order": "antiferromagnetic", "kind_of_order_is_decided_in_this_method": true, "net_moment_μB_per_formula_unit": 0.0, "dimensions_of_bonding": 3, "is_polar": false, "nearest_neighbours_Å": {"Fe–P": 2.31, "Fe–Ga": 2.57}, "neighbours": {"Fe1": "4 Ga at 2.57 Å and 8 Fe at 2.59 Å [cuboctahedron]", "Fe2": "2 P at 2.31 Å (104° apart), 7 Fe (4 at 2.57, 2 at 2.59 and 1 at 2.86 Å) and 2 Ga at 2.59 Å", "Ga": "12 Fe (4 at 2.57 and 8 at 2.59 Å) [cuboctahedron]", "P": "8 Fe at 2.31 Å [PFe₈ cube]"}, "shortest_distances_of_other_pairs_Å": {"Ga–Ga": 3.64}, "lowest_mixture_of_other_formulas": [{"formula": "Fe3Ga", "space_group": "Pm-3m", "share_of_atoms": 0.571, "formation_energy_eV_per_atom": -0.126, "structure_is_from": "the Materials Project"}, {"formula": "Fe3P", "space_group": "I-4", "share_of_atoms": 0.286, "formation_energy_eV_per_atom": -0.264, "structure_is_from": "the Materials Project"}, {"formula": "FeP", "space_group": "Pnma", "share_of_atoms": 0.143, "formation_energy_eV_per_atom": -0.45, "structure_is_from": "the Materials Project"}], "energy_above_that_mixture_meV_per_atom": 79}, "notes_on_the_results": {"notes": ["The formation energy is relative to ferromagnetic bcc Fe, α-Ga and black P (measured enthalpies usually start from red P or else from white P, which lies higher)."]}, "run_times": {"relaxation_and_ground_state": ["The learned potential PET-OMat, first guess at the structure, which DFT may not use (7 atoms): 15 s on 4 vCPUs (AMD EPYC).", "r²SCAN single point, 20 runs: from 8 s (7 atoms, 100 k-points, spin-polarised) to 66 s (14 atoms, 256 k-points, spin-polarised, light settings) on 4 vCPUs (Intel Xeon), summing to 8.9 min.", "r²SCAN single point, 5 runs (14 atoms, spin-polarised): from 10 s (243 k-points, light settings) to 34 s (256 k-points, light settings) on 16 vCPUs, summing to 83 s.", "r²SCAN relaxation, 4 runs (spin-polarised): from 12 s (7 atoms, 1,024 k-points, 4 steps) to 21 s (7 atoms, 432 k-points, 7 steps) on 16 vCPUs, summing to 63 s.", "r²SCAN single point with band energies (14 atoms, 512 k-points, bands at 141 k-points, spin-polarised): 43 s on 16 vCPUs (Intel Xeon).", "Together these used 87 vCPU-minutes."]}}